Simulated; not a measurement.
{"material": "Cmcm NbB(001) on C2/m Sr₂Ru₃O₁₀(100)", "family": "joints between two conductors", "design": {"substrate": "Sr2Ru3O10", "film": "NbB", "fit": 1}, "method": "One abrupt interface between two stoichiometric slabs in vacuum, at 0 K, with the film strained to the substrate. Indices are on the axes of each space group's standard setting. Each crystal was relaxed beforehand in r²SCAN+rVV10 in VASP. The learned potential PET-MAD ranked its faces and endings, and with D3 chose the arrangement, and but for magnetic metals and some other magnets set the film's thinning and inner displacements and each slab's far face, which DFT holds as they are. r²SCAN+rVV10 in our DFT code (PAW, 480 eV, dipole correction) relaxed up to 6 Å on each side of the interface, and the same atoms of each slab alone, for up to three pairs of endings. The values are those of the pair with the highest work of separation less the cost of its two cuts, which is the potential's less what the bare slabs gain in DFT.", "check_against_measurements": {"summary": "The works were compared with published values for 30 pairs. The 6 pairs of solid elements, whose values rest on estimated surface energies, were 0.27 J/m² off (root mean square), but the 24 of a metal on a carbide, nitride or boride, mostly measured as liquid drops and then raised by 28% (the median by which the solid metals' calculated surface energies exceed their liquids' measured surface tensions), were 1.3 J/m² too high on average, and their differences hardly beat predicting none (1.15 against 1.26 J/m²). The work functions of 41 faces, nearly all of elements, were 0.31 eV off, and 0.11 eV too low on average. Works between other compounds, and the distance, are unchecked. About a fifth of the library was added after this comparison: most of its magnets, ordered alloys and semimetals, every crystal of over 24 atoms, and those with Pr, Nd or a noble gas.", "properties": {"work of separation": {"bar": "missed, with an error in a change of 1.18 J/m², against a bar of 0.45 and 1.44 for predicting no change", "least_change_taken_as_resolved": "1.45 J/m²"}, "contact potential": {"bar": "missed, with an error in a change of 0.41 eV, against a bar of 0.30 and 0.82 for predicting no change", "least_change_taken_as_resolved": "0.45 eV"}}}, "warnings": ["Nothing tests how far the two crystals would react in time, or whether this interface could be grown. Other faces, endings or oxygen contents can give very different values."], "caution": "Some of these results are doubtful; see the notes after them.", "substrate": {"formula": "Sr2Ru3O10", "space_group": "C2/m", "lattice_lengths_A": [11.014, 5.528, 6.541], "face": "(100)", "cells_in_the_ending": 1, "outer_planes_before_relaxing": "SrO, O₂ at 0.5 Å, Ru₃O₄ at 1.9 Å", "on_the_relaxed_bare_face": "each element's outermost atom lies at a depth of 0.0 Å for O, 0.1 Å for Sr and 1.7 Å for Ru", "bare_work_function_eV": 4.15}, "film": {"formula": "NbB", "space_group": "Cmcm", "lattice_lengths_A": [3.292, 8.725, 3.164], "face": "(001)", "cells_in_the_ending": 1, "outer_planes_before_relaxing": "NbB, NbB at 1.6 Å", "on_the_relaxed_bare_face": "each element's outermost atom lies at a depth of 0.0 Å for Nb and 0.1 Å for B", "note": "The lattice lengths are the unstrained crystal's, and the bare levels the strained film's.", "bare_work_function_eV": 3.46}, "fit": "5 cells of NbB(001) on 2 of Sr₂Ru₃O₁₀(100), with [310] along [001], in 72.3 Å² and 170 atoms; the film is strained by +4.4% and −3.5% in the plane and −0.2% along its normal", "values": {"work_of_separation_J_per_m2": 2.99, "shortest_distance_across_A": 1.41, "contact_potential_eV": -0.69}, "standard_errors": {}, "definitions": {"work_of_separation_J_per_m2": "The energy to part the interface into two relaxed slabs, with the film still strained.", "shortest_distance_across_A": "The shortest distance between an atom of the substrate and one of the film.", "contact_potential_eV": "The film's work function less the substrate's, on the bare faces that join."}, "search": ["the learned potential PET-MAD, with D3's dispersion, relaxed 32 placings, and has a work of separation of 3.24 J/m² for this one", "Sr₂Ru₃O₁₀ ends, before relaxing and in one cell of its face, in SrO, O₂ at 0.5 Å, Ru₃O₄ at 1.9 Å", "NbB ends, before relaxing and in one cell of its face, in NbB, NbB at 1.6 Å"], "other_endings": [], "bonding": "shortest distance across 1.41 Å (B–O, the film's atom first); contacts within 1.17 times their covalent radii and 0.7 Å of both atoms' shortest: B–O 1.4 per nm² at 1.41 Å, Nb–O 6.9 per nm² at 1.83–1.96 Å, B–Sr 4.1 per nm² at 2.86–3.23 Å", "structure": {"cell_A": [[0.0, 6.541, 0.0], [-11.057, 0.0, 0.0], [0.0, 0.0, 40.32]], "symbols": "Sr O O O O O Ru Ru Ru O O O O O Sr Sr O O O O O Ru Ru Ru O O O O O Sr Sr O O O O O Ru Ru Ru O O O O O Sr Sr O O O O O Ru Ru Ru O O O O O Sr Sr O O O O O Ru Ru Ru O O O O O Sr Sr O O O O O Ru Ru Ru O O O O O Sr Nb B Nb B Nb B Nb B Nb B Nb B Nb B Nb B Nb B Nb B Nb B Nb B Nb B Nb B Nb B Nb B Nb B Nb B Nb B Nb B Nb B Nb B Nb B Nb B Nb B Nb B Nb B Nb B Nb B Nb B Nb B Nb B Nb B Nb B Nb B Nb B Nb B Nb B Nb B Nb B", "substrate_atoms": 90, "positions_from_the_learned_potential_A": [[-2.76, 2.15, 6.73], [-11.04, 2.2, 6.6], [-11.05, 6.14, 6.85], [-2.76, 6.13, 7.04], [-1.36, 3.98, 8.07], [-4.15, 3.98, 8.07], [-5.52, 2.69, 8.32], [-4.27, 5.96, 8.28], [-1.24, 5.96, 8.28], [-4.11, 1.33, 8.6], [-1.4, 1.33, 8.6], [-2.76, 5.72, 9.44], [-5.52, 5.77, 9.76], [-5.52, 2.8, 10.13], [-2.76, 3.21, 10.17], [-5.53, 0.8, 11.77], [-2.76, 1.26, 11.78], [-2.76, 4.65, 12.16], [-5.53, 4.7, 12.43], [-4.14, 2.65, 13.54], [-1.39, 2.65, 13.54], [-2.76, 1.33, 13.63], [-1.5, 4.6, 13.63], [-4.03, 4.6, 13.63], [-1.39, 0.0, 13.72], [-4.14, 0.0, 13.72], [0.0, 4.49, 14.83], [-2.76, 4.54, 15.1], [-2.76, 1.4, 15.48], [0.0, 1.85, 15.49], [-3.03, 5.93, 16.97], [-0.18, 6.33, 16.75], [-0.25, 3.47, 17.55], [-3.2, 3.62, 18.21], [-1.59, 1.37, 18.59], [-4.42, 1.39, 19.31], [-5.79, 0.13, 19.08], [-4.51, 3.28, 19.59], [-1.48, 3.3, 19.01], [-4.31, 5.14, 20.64], [-1.55, 5.32, 18.99], [-2.82, 2.91, 20.74], [-5.98, 3.11, 21.33], [-6.22, 0.46, 21.0], [-2.55, 0.34, 20.47], [-8.28, 2.15, 6.73], [-5.52, 2.2, 6.6], [-5.52, 6.14, 6.85], [-8.29, 6.13, 7.04], [-6.89, 3.98, 8.07], [-9.68, 3.98, 8.07], [-11.05, 2.69, 8.32], [-9.8, 5.96, 8.28], [-6.77, 5.96, 8.28], [-9.64, 1.33, 8.6], [-6.93, 1.33, 8.6], [-8.28, 5.72, 9.44], [-11.05, 5.77, 9.76], [-11.05, 2.8, 10.13], [-8.29, 3.21, 10.17], [0.0, 0.8, 11.77], [-8.29, 1.26, 11.78], [-8.29, 4.65, 12.16], [0.0, 4.7, 12.43], [-9.66, 2.65, 13.54], [-6.92, 2.65, 13.54], [-8.29, 1.33, 13.63], [-7.03, 4.6, 13.63], [-9.56, 4.6, 13.63], [-6.92, 0.0, 13.72], [-9.66, 0.0, 13.72], [-5.53, 4.49, 14.83], [-8.29, 4.54, 15.1], [-8.29, 1.4, 15.48], [-5.53, 1.85, 15.49], [-8.11, 5.9, 17.02], [-5.49, 6.48, 17.25], [-5.66, 3.55, 18.09], [-8.44, 3.52, 17.98], [-7.12, 1.45, 18.78], [-9.97, 1.45, 18.67], [-0.18, 0.03, 18.47], [-10.07, 3.37, 19.09], [-7.06, 3.36, 19.34], [-9.89, 5.34, 19.03], [-7.11, 5.31, 19.4], [-8.68, 3.32, 20.71], [-0.4, 3.21, 20.57], [-0.07, 0.2, 20.9], [-8.64, 0.51, 20.35], [-8.85, 1.5, 33.72], [-6.76, 3.12, 33.63], [-6.29, 1.31, 32.21], [-8.23, 6.34, 32.15], [-8.79, 1.54, 30.6], [-6.81, 3.07, 30.58], [-6.28, 1.32, 29.01], [-8.25, 6.33, 29.01], [-8.78, 1.54, 27.44], [-6.82, 3.07, 27.43], [-6.26, 1.32, 25.83], [-8.24, 6.33, 25.88], [-8.76, 1.54, 24.23], [-6.84, 3.06, 24.19], [-6.11, 1.31, 22.59], [-8.36, 6.23, 22.93], [-0.0, 4.12, 33.72], [-8.98, 5.73, 33.63], [-8.5, 3.92, 32.21], [-10.45, 2.42, 32.15], [-11.0, 4.16, 30.6], [-9.03, 5.69, 30.58], [-8.49, 3.93, 29.01], [-10.46, 2.41, 29.01], [-11.0, 4.16, 27.44], [-9.03, 5.68, 27.45], [-8.47, 3.93, 25.85], [-10.46, 2.4, 25.89], [-11.0, 4.18, 24.26], [-9.06, 5.66, 24.36], [-8.55, 3.92, 22.56], [-10.46, 2.4, 22.95], [-4.42, 2.81, 33.72], [-2.34, 4.43, 33.63], [-1.87, 2.62, 32.21], [-3.81, 1.11, 32.15], [-4.37, 2.85, 30.6], [-2.39, 4.38, 30.58], [-1.85, 2.62, 29.01], [-3.82, 1.1, 29.01], [-4.37, 2.85, 27.44], [-2.4, 4.38, 27.44], [-1.86, 2.64, 25.84], [-3.83, 1.08, 25.89], [-4.32, 2.85, 24.24], [-2.42, 4.4, 24.3], [-1.7, 2.89, 22.36], [-3.86, 1.04, 22.92], [-2.21, 0.19, 33.72], [-0.13, 1.81, 33.63], [-10.71, 6.54, 32.21], [-1.6, 5.03, 32.15], [-2.16, 0.23, 30.6], [-0.18, 1.77, 30.58], [-10.7, 0.01, 29.01], [-1.61, 5.02, 29.01], [-2.16, 0.24, 27.44], [-0.19, 1.77, 27.45], [-10.7, 0.02, 25.88], [-1.63, 5.03, 25.88], [-2.15, 0.27, 24.24], [-0.21, 1.77, 24.33], [-10.75, 0.08, 22.67], [-1.67, 5.05, 22.88], [-6.63, 5.43, 33.72], [-4.55, 0.5, 33.63], [-4.08, 5.23, 32.21], [-6.02, 3.73, 32.15], [-6.58, 5.46, 30.6], [-4.6, 0.46, 30.58], [-4.07, 5.24, 29.01], [-6.03, 3.71, 29.01], [-6.58, 5.46, 27.43], [-4.61, 0.45, 27.44], [-4.08, 5.23, 25.84], [-6.05, 3.71, 25.82], [-6.58, 5.45, 24.2], [-4.62, 0.41, 24.33], [-4.07, 5.24, 22.56], [-5.98, 3.7, 22.69]], "relaxed_positions_A": [[-2.76, 2.15, 6.73], [-11.04, 2.2, 6.6], [-11.05, 6.14, 6.85], [-2.76, 6.13, 7.04], [-1.36, 3.98, 8.07], [-4.15, 3.98, 8.07], [-5.52, 2.69, 8.32], [-4.27, 5.96, 8.28], [-1.24, 5.96, 8.28], [-4.11, 1.33, 8.6], [-1.4, 1.33, 8.6], [-2.76, 5.72, 9.44], [-5.52, 5.77, 9.76], [-5.52, 2.8, 10.13], [-2.76, 3.21, 10.17], [-5.53, 0.8, 11.77], [-2.76, 1.26, 11.78], [-2.76, 4.65, 12.16], [-5.53, 4.7, 12.43], [-4.14, 2.65, 13.54], [-1.39, 2.65, 13.54], [-2.76, 1.33, 13.63], [-1.5, 4.6, 13.63], [-4.03, 4.6, 13.63], [-1.39, 0.0, 13.72], [-4.14, 0.0, 13.72], [0.0, 4.49, 14.83], [-2.76, 4.54, 15.1], [-2.76, 1.4, 15.48], [0.0, 1.85, 15.49], [-3.02, 5.93, 16.98], [-0.2, 6.3, 16.73], [-0.22, 3.34, 17.5], [-3.09, 3.42, 18.16], [-1.55, 1.22, 18.76], [-4.35, 1.29, 19.61], [-5.84, 0.16, 19.18], [-4.17, 3.14, 19.65], [-1.36, 3.18, 19.05], [-4.25, 4.65, 20.94], [-1.51, 5.2, 18.95], [-2.53, 2.59, 20.98], [-6.58, 2.92, 21.94], [-6.2, 0.33, 21.16], [-2.51, 0.02, 20.63], [-8.28, 2.15, 6.73], [-5.52, 2.2, 6.6], [-5.52, 6.14, 6.85], [-8.29, 6.13, 7.04], [-6.89, 3.98, 8.07], [-9.68, 3.98, 8.07], [-11.05, 2.69, 8.32], [-9.8, 5.96, 8.28], [-6.77, 5.96, 8.28], [-9.64, 1.33, 8.6], [-6.93, 1.33, 8.6], [-8.28, 5.72, 9.44], [-11.05, 5.77, 9.76], [-11.05, 2.8, 10.13], [-8.29, 3.21, 10.17], [0.0, 0.8, 11.77], [-8.29, 1.26, 11.78], [-8.29, 4.65, 12.16], [0.0, 4.7, 12.43], [-9.66, 2.65, 13.54], [-6.92, 2.65, 13.54], [-8.29, 1.33, 13.63], [-7.03, 4.6, 13.63], [-9.56, 4.6, 13.63], [-6.92, 0.0, 13.72], [-9.66, 0.0, 13.72], [-5.53, 4.49, 14.83], [-8.29, 4.54, 15.1], [-8.29, 1.4, 15.48], [-5.53, 1.85, 15.49], [-8.17, 5.95, 17.05], [-5.44, 6.59, 17.35], [-5.49, 3.52, 18.29], [-8.4, 3.51, 17.86], [-7.15, 1.5, 18.91], [-9.88, 1.32, 18.65], [-0.16, -0.05, 18.44], [-10.0, 3.3, 18.98], [-7.05, 3.38, 19.26], [-9.84, 5.29, 18.98], [-7.09, 5.3, 19.37], [-8.67, 3.34, 20.7], [-0.11, 3.18, 20.43], [-0.06, -0.02, 21.06], [-8.69, 0.4, 20.48], [-8.94, 1.24, 34.01], [-6.86, 2.86, 33.93], [-6.38, 1.05, 32.51], [-8.32, 6.08, 32.45], [-8.88, 1.28, 30.9], [-6.9, 2.82, 30.87], [-6.37, 1.06, 29.31], [-8.34, 6.07, 29.31], [-8.89, 1.29, 27.73], [-6.91, 2.81, 27.73], [-6.36, 1.05, 26.15], [-8.35, 6.08, 26.18], [-8.86, 1.27, 24.5], [-6.92, 2.79, 24.62], [-6.24, 1.02, 22.85], [-8.46, 5.93, 23.14], [-0.09, 3.86, 34.01], [-9.07, 5.48, 33.93], [-8.59, 3.67, 32.51], [-10.54, 2.16, 32.45], [-11.09, 3.9, 30.9], [-9.12, 5.43, 30.87], [-8.58, 3.68, 29.31], [-10.55, 2.15, 29.31], [-11.09, 3.9, 27.74], [-9.12, 5.43, 27.74], [-8.57, 3.68, 26.15], [-10.54, 2.15, 26.18], [-11.08, 3.9, 24.55], [-9.17, 5.39, 24.62], [-8.51, 3.61, 22.61], [-10.58, 2.17, 23.18], [-4.51, 2.55, 34.01], [-2.43, 4.17, 33.93], [-1.96, 2.36, 32.51], [-3.9, 0.85, 32.45], [-4.46, 2.59, 30.9], [-2.48, 4.12, 30.87], [-1.94, 2.37, 29.31], [-3.91, 0.84, 29.31], [-4.46, 2.59, 27.74], [-2.48, 4.12, 27.74], [-1.92, 2.38, 26.14], [-3.92, 0.83, 26.19], [-4.42, 2.57, 24.57], [-2.52, 4.12, 24.61], [-1.93, 2.55, 22.78], [-3.93, 0.78, 23.2], [-2.3, -0.06, 34.01], [-0.22, 1.55, 33.93], [-10.8, 6.28, 32.51], [-1.69, 4.78, 32.45], [-2.25, -0.03, 30.9], [-0.27, 1.51, 30.87], [-10.79, -0.25, 29.31], [-1.7, 4.77, 29.31], [-2.25, -0.02, 27.74], [-0.27, 1.51, 27.74], [-10.79, -0.23, 26.15], [-1.7, 4.77, 26.19], [-2.25, -0.0, 24.54], [-0.31, 1.5, 24.58], [-10.84, -0.19, 22.86], [-1.73, 4.78, 23.2], [-6.72, 5.17, 34.01], [-4.64, 0.24, 33.93], [-4.17, 4.97, 32.51], [-6.11, 3.47, 32.45], [-6.67, 5.21, 30.9], [-4.69, 0.2, 30.87], [-4.16, 4.98, 29.31], [-6.12, 3.46, 29.31], [-6.68, 5.21, 27.73], [-4.7, 0.19, 27.74], [-4.14, 4.98, 26.15], [-6.13, 3.45, 26.16], [-6.73, 5.2, 24.54], [-4.74, 0.15, 24.61], [-4.13, 4.98, 22.86], [-6.06, 3.47, 23.13]], "largest_force_eV_per_A": 0.053}, "notes_on_the_results": {"warnings": ["The joined cell has rearranged, moving an atom of O in Sr₂Ru₃O₁₀ by 2.0 Å, and another search could end elsewhere.", "The crystals have begun to react or mix, and the values include that. These atoms have lost at least half of their shortest bonds to their own crystal, and are bonded to the other: 2 O of Sr₂Ru₃O₁₀ (from Ru to Nb) and 1 O of Sr₂Ru₃O₁₀ (from Ru to B)."]}, "run_times": ["structure search with the learned potential PET-MAD and D3 (170 atoms): 271 s on 16 vCPUs (AMD EPYC).", "r²SCAN+rVV10 relaxation of a slab in our DFT code, 3 runs (80 to 170 atoms): 135 to 1,971 s each on 16 vCPUs (Intel Xeon).", "r²SCAN+rVV10 single point of a slab in our DFT code (170 atoms): 272 s on 60 vCPUs (Intel Xeon).", "r²SCAN+rVV10 single point of a slab in our DFT code, 2 runs (80 to 90 atoms): 120 to 146 s each on 16 vCPUs (AMD EPYC, Intel Xeon)."]}